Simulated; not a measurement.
{"formula": "C2H6SeSCl2", "space_group": "P2_1", "property": "orbital make-up of the electronic states", "method": {"name": "r²SCAN+rVV10, with Löwdin's projections of the states", "program": "our DFT code", "known_error": "In our tests on 61 crystals, our DFT code and VASP agreed within 0.05 eV on a centre and 1 point on a share nine times in ten, but another choice of orbitals often changes a share by 10 to 60% of itself, and typically moves a centre by 0.1 eV, or by 0.3 for an early metal's d and 0.7 for a metal's p."}, "notes": ["Our DFT code projects the states on free atoms' orbitals, made orthogonal by Löwdin's method, and our own script averages over energy, so counts and shares are approximate.", "A shell's centre is the mean energy of the middle 80% of its filled states, over all its element's atoms, and its marks are the means around their 10% and 90% points. Its count includes its share of the bonds, so a formally empty shell has one too.", "Energies are from the valence-band top, and states are counted down to −12 eV, or −17 for C 2p, Se 4p, S 3p and Cl 3p. A shell may have gaps between its marks, so its centre is a mean and needn't be a level. Weight in a distant band can pull a mark far out, and the centre too.", "The shares of the highest filled and the lowest empty state are means over any states that are degenerate with them. Those within 0.3 eV can differ, since a flatter band nearby can outweigh that state.", "The rest of the states lies in shells that aren't named, such as most elements' outer s, or in no orbital, as between the atoms.", "These states are calculated without spin–orbit coupling, which would split Se 4p.", "The remaining notes are on the crystal's structure and ground state.", "In a crystal of molecules, the gap in r²SCAN+rVV10 was typically 35 to 45% narrower than by G₀W₀ in our tests."], "structure": {"cell": {"a": 6.348, "b": 6.729, "c": 7.856, "beta": 98.71}, "sites": [["C", "2a", 0.1358, 0, 0.3048], ["C", "2a", 0.1945, 0.7226, 0.8683], ["H", "2a", 0.0743, 0.8355, 0.8805], ["H", "2a", 0.1084, 0.8929, 0.2], ["H", "2a", 0.2039, 0.9293, 0.4251], ["H", "2a", 0.203, 0.6116, 0.9702], ["H", "2a", 0.2373, 0.1225, 0.2757], ["H", "2a", 0.3485, 0.7919, 0.8643], ["Se", "2a", 0.3326, 0.3467, 0.6511], ["S", "2a", 0.1122, 0.6097, 0.6631], ["Cl", "2a", 0.2687, 0.226, 0.9187], ["Cl", "2a", 0.3868, 0.4828, 0.3614]], "relaxed_in": "r²SCAN+rVV10", "starting_structure": "a measured one from the Crystallography Open Database"}, "values": {"filled_shells": {"C 2p": {"electrons_per_atom": 3.3, "centre_eV": -5.4, "lower_mark_eV": null, "upper_mark_eV": -3.4}, "H 1s": {"electrons_per_atom": 0.6, "centre_eV": -5.42, "lower_mark_eV": -8.5, "upper_mark_eV": -3.4}, "Se 4p": {"electrons_per_atom": 3.7, "centre_eV": null, "lower_mark_eV": null, "upper_mark_eV": -0.1}, "S 3p": {"electrons_per_atom": 3.7, "centre_eV": null, "lower_mark_eV": null, "upper_mark_eV": -2.0}, "Cl 3p": {"electrons_per_atom": 5.4, "centre_eV": -1.87, "lower_mark_eV": -4.2, "upper_mark_eV": -0.9}}, "shares_within_0.3_eV_of_the_valence_band_top_percent": {"Se 4p": 58, "Cl 3p": 35, "C 2p": 2, "S 3p": 2, "H 1s": 1, "the rest": 2}, "shares_within_0.3_eV_of_the_conduction_band_bottom_percent": {"Se 4p": 49, "S 3p": 21, "Cl 3p": 17, "H 1s": 2, "C 2p": 1, "the rest": 10}, "shares_of_the_highest_filled_state_percent": {"Se 4p": 58, "Cl 3p": 36, "S 3p": 2, "C 2p": 1, "H 1s": 1, "the rest": 2}, "shares_of_the_lowest_empty_state_percent": {"Se 4p": 48, "S 3p": 22, "Cl 3p": 15, "H 1s": 2, "C 2p": 1, "the rest": 11}}, "ground_state": {"method": "r²SCAN+rVV10", "program": "our DFT code", "energy_above_hull_meV_per_atom": 43, "magnetic_order": "none"}, "notes_on_the_results": {"notes": ["Part of Se 4p lies far down, among the s bands, which pull its lower mark down to −7.6 eV, and can pull its centre too, which comes out at −2.71 eV, so neither is given as a value.", "Part of S 3p lies far down, among the s bands, which pull its lower mark down to −11.3 eV, and can pull its centre too, which comes out at −4.98 eV, so neither is given as a value.", "Part of C 2p lies far down, among the s bands, which pull its lower mark down to −7.1 eV, so that isn't given as a value."]}, "run_times": {"this_property": ["Our DFT code, r²SCAN+rVV10 single point with density of states (24 atoms, 4×4×4 k-mesh, 567-point k-mesh for the density of states): 45 s on 16 vCPUs (AMD EPYC)."]}}